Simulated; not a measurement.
{"formula": "Y6TeO12", "space_group": "R-3", "property": "refractive index and optical absorption", "method": {"name": "r²SCAN by independent particles, moved to HSE06's gap, without excitons, local fields, phonons or spin–orbit coupling", "program": "dft", "known_error": "In our tests on 54 crystals with direct gaps over 1.2 eV, it missed the refractive index measured below the gap by 3% on average, while Abbe numbers were about a quarter too high, and absorption near the edge was often only half the measured."}, "notes": ["The remaining notes are on the crystal's structure and ground state.", "The gap in r²SCAN is typically 20 to 30% too narrow, by our tests."], "structure": {"cell": {"a": 9.784, "c": 9.334}, "sites": [["Y", "18f", 0.0415, 0.2532, 0.6441], ["Te", "3a", 0, 0, 0], ["O", "18f", 0.0318, 0.2241, 0.4011], ["O", "18f", 0.0408, 0.1849, 0.8888]], "relaxed_in": "r²SCAN", "starting_structure": "a calculated one from the Materials Project"}, "values": {"refractive_index_at_long_wavelengths": 1.91, "electronic_permittivity": 3.65, "refractive_index_at_589_nm": 1.94, "refractive_index_at_589_nm_by_polarisation": {"across c": 1.95, "along c": 1.92}, "birefringence_at_long_wavelengths": 0.025, "birefringence_at_589_nm": 0.026, "abbe_number": 46, "onset_of_direct_absorption_at_1_per_μm_eV": 4.93, "onset_above_band_gap_eV": 0.17, "onset_of_direct_absorption_at_10_per_μm_eV": 6.07, "direct_absorption_at_589_nm_per_μm": 0, "efficiency_of_an_ideal_solar_cell_0.5_μm_thick_by_direct_absorption_percent": 0.0}, "ground_state": {"method": "r²SCAN", "program": "dft", "energy_above_hull_meV_per_atom": 0, "magnetic_order": "none"}, "notes_on_the_results": {"notes": ["Every transition is moved up by 1.07 eV, which makes the least direct gap 4.91 eV, as in HSE06. The band gap in HSE06 is 4.75 eV, and without phonons nothing is absorbed between the two.", "The transition across r²SCAN's least direct gap, at Γ, is allowed: its Kane energy 2|p|²/m is 1.5 eV, as a mean over polarisations (0.56 across c and 3.3 along c). That is summed over the 3 transitions within about 0.03 eV of the lowest.", "The polarisations' onsets lie close together: their spread, from where one reaches 1 per μm to where all do, is 0.05 eV.", "Up to 12 eV, the mean ε₂, smoothed, has a peak of 6.5 at 10.6 eV.", "The onsets share the error of HSE06's gap. In our tests on crystals other than halides to which it gave 4 to 6 eV, HSE06 missed 14 measured band gaps by 0.4 eV on average, nearly always too narrow, and 28 edges of absorption by as much, either way."]}, "run_times": {"this_property": ["HSE06 single point with band energies (19 atoms, 3×3×3 k-mesh, bands at 1 k-point): 21 s on 16 vCPUs (AMD EPYC).", "r²SCAN single point with independent-particle optics, 2 runs (19 atoms, 81 k-points): 13 s (1 k-point for the optics, 63 empty bands) and 10 min (87 empty bands) on 4 vCPUs (AMD EPYC).", "Together these used 48 vCPU-minutes."]}}